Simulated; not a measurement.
{"formula": "(H3O)SbBr6·2H2O", "space_group": "P2_1/c", "property": "electric field gradients and quadrupole couplings", "method": {"name": "r²SCAN+rVV10", "program": "dft", "known_error": "In our tests on 74 crystals, 83 quadrupole couplings of various elements lay typically 10% from the measured ones, and within 25% four times in five, though small ones can be far off."}, "notes": ["The gradients are for atoms at rest. Vzz is the tensor's principal value of largest size. A coupling is the size of eQVzz/h, for the isotope's tabulated quadrupole moment Q (Stone, IAEA, INDC(NDS)-0833, 2021). A site's number counts its element's sites in the structure's order.", "Spin–orbit coupling is left out, which can move the gradients at and beside Sb. In our tests it moved some heavy elements' by next to nothing, and Bi's in Bi₂Se₃ by over half.", "Our tests had no ²H. Where water or a CH₃, NH₃ or NH₄ group turns, a measured coupling is an average, and can be far smaller."], "caution": "Some of these results are doubtful; see the notes after them.", "structure": {"cell": {"a": 6.971, "b": 13.565, "c": 12.636, "beta": 92.81}, "sites": [["Sb", "4e", 0.1905, 0.1361, 0.3099], ["O", "4e", 0.2203, 0.7297, 0.9657], ["O", "4e", 0.3415, 0.6067, 0.5103], ["O", "4e", 0.3629, 0.0419, 0.8742], ["H", "4e", 0.086, 0.7335, 0.942], ["H", "4e", 0.2266, 0.6802, 0.0217], ["H", "4e", 0.2461, 0.0797, 0.8582], ["H", "4e", 0.2935, 0.6811, 0.4916], ["H", "4e", 0.3385, 0.5596, 0.4501], ["H", "4e", 0.4159, 0.0283, 0.8055], ["H", "4e", 0.4629, 0.5981, 0.5542], ["Br", "4e", 0.0017, 0.1998, 0.7833], ["Br", "4e", 0.1154, 0.5489, 0.1312], ["Br", "4e", 0.0964, 0.0815, 0.1178], ["Br", "4e", 0.2838, 0.1883, 0.5008], ["Br", "4e", 0.3785, 0.5262, 0.8404], ["Br", "4e", 0.493, 0.2209, 0.2453]], "relaxed_in": "r²SCAN+rVV10", "starting_structure": "a calculated one from the Materials Project"}, "values": {"sites": {"Sb": {"Vzz_1e21_V_per_m2": 1.2, "asymmetry": 0.91, "isotope": "121Sb", "quadrupole_coupling_size_MHz": 15.8, "highest_NQR_line_MHz": 4.24}, "O1": {"Vzz_1e21_V_per_m2": -15.0, "asymmetry": 0.66, "isotope": "17O", "quadrupole_coupling_size_MHz": 9.31, "highest_NQR_line_MHz": 2.61}, "O2": {"Vzz_1e21_V_per_m2": -14.9, "asymmetry": 0.27, "isotope": "17O", "quadrupole_coupling_size_MHz": 9.2, "highest_NQR_line_MHz": 2.72}, "O3": {"Vzz_1e21_V_per_m2": -13.4, "asymmetry": 0.8, "isotope": "17O", "quadrupole_coupling_size_MHz": 8.32, "highest_NQR_line_MHz": 2.28}, "H1": {"Vzz_1e21_V_per_m2": 3.99, "asymmetry": 0.12, "isotope": "2H", "quadrupole_coupling_size_MHz": 0.276, "highest_NQR_line_MHz": 0.215}, "H2": {"Vzz_1e21_V_per_m2": 3.82, "asymmetry": 0.12, "isotope": "2H", "quadrupole_coupling_size_MHz": 0.264, "highest_NQR_line_MHz": 0.206}, "H3": {"Vzz_1e21_V_per_m2": 3.83, "asymmetry": 0.11, "isotope": "2H", "quadrupole_coupling_size_MHz": 0.265, "highest_NQR_line_MHz": 0.206}, "H4": {"Vzz_1e21_V_per_m2": 0.95, "asymmetry": 0.52, "isotope": "2H", "quadrupole_coupling_size_MHz": 0.065, "highest_NQR_line_MHz": 0.058}, "H5": {"Vzz_1e21_V_per_m2": 2.87, "asymmetry": 0.16, "isotope": "2H", "quadrupole_coupling_size_MHz": 0.198, "highest_NQR_line_MHz": 0.157}, "H6": {"Vzz_1e21_V_per_m2": 3.7, "asymmetry": 0.12, "isotope": "2H", "quadrupole_coupling_size_MHz": 0.255, "highest_NQR_line_MHz": 0.199}, "H7": {"Vzz_1e21_V_per_m2": 2.8, "asymmetry": 0.16, "isotope": "2H", "quadrupole_coupling_size_MHz": 0.193, "highest_NQR_line_MHz": 0.153}, "Br1": {"Vzz_1e21_V_per_m2": 50.7, "asymmetry": 0.11, "Vzz_axis": "towards a neighbouring Sb", "isotope": "79Br", "quadrupole_coupling_size_MHz": 378, "highest_NQR_line_MHz": 190}, "Br2": {"Vzz_1e21_V_per_m2": 54.3, "asymmetry": 0.17, "Vzz_axis": "towards a neighbouring Sb", "isotope": "79Br", "quadrupole_coupling_size_MHz": 405, "highest_NQR_line_MHz": 204}, "Br3": {"Vzz_1e21_V_per_m2": 52.6, "asymmetry": 0.03, "Vzz_axis": "towards a neighbouring Sb", "isotope": "79Br", "quadrupole_coupling_size_MHz": 393, "highest_NQR_line_MHz": 196}, "Br4": {"Vzz_1e21_V_per_m2": 54.7, "asymmetry": 0.07, "Vzz_axis": "towards a neighbouring Sb", "isotope": "79Br", "quadrupole_coupling_size_MHz": 408, "highest_NQR_line_MHz": 204}, "Br5": {"Vzz_1e21_V_per_m2": 51.6, "asymmetry": 0.12, "Vzz_axis": "towards a neighbouring Sb", "isotope": "79Br", "quadrupole_coupling_size_MHz": 385, "highest_NQR_line_MHz": 193}, "Br6": {"Vzz_1e21_V_per_m2": 54.4, "asymmetry": 0.02, "Vzz_axis": "towards a neighbouring Sb", "isotope": "79Br", "quadrupole_coupling_size_MHz": 406, "highest_NQR_line_MHz": 203}}}, "ground_state": {"method": "r²SCAN+rVV10", "program": "dft", "energy_above_hull_meV_per_atom": 0, "magnetic_order": "none"}, "notes_on_the_results": {"notes": ["By Löwdin's projections, Br2's p orbital along the axis of Vzz holds 1.45 electrons, and the two across it 1.94 each on average; Br4's p orbital along the axis of Vzz holds 1.44 electrons, and the two across it 1.94 each on average; Br6's p orbital along the axis of Vzz holds 1.44 electrons, and the two across it 1.95 each on average. These counts move charge from anions to cations, so they compare only between sites with like neighbours, and to about 0.03 electron. In our tests such counts followed large changes of a gradient, but not always those of about 10%.", "Where the asymmetry is near 1, Vzz's sign and axis say little.", "The remaining notes are on the crystal's structure and ground state.", "In our tests on crystals of molecules, so narrow a gap in r²SCAN+rVV10 was typically 25 to 40% narrower than HSE06's, which may itself be too narrow."]}, "run_times": {"this_property": ["r²SCAN+rVV10 single point with electric field gradients (68 atoms, 45 k-points): 33 s on 16 vCPUs (Intel Xeon).", "r²SCAN+rVV10 single point (68 atoms, 45 k-points): 72 s on 16 vCPUs (Intel Xeon).", "Together these used 28 vCPU-minutes."]}}